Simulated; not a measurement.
{"formula": "Zn3In2Se6", "space_group": "R3", "property": "lattice thermal conductivity", "of": {"temperature_K": 600}, "method": {"name": "the phonons' Boltzmann equation with three-phonon, four-phonon and isotope scattering, and wave-like tunnelling between branches, on forces from r²SCAN+rVV10", "program": "The DFT code, phono3py 4.13 and FourPhonon 1.3, with our own scripts for the force constants", "known_error": "In our test of r²SCAN near 300 K on 44 crystals that are bonded in three dimensions, it lay typically 13% above single crystals' measured values and 50% above polycrystals', and one in ten was off by a factor of 2."}, "notes": ["The crystal is taken as perfectly ordered, and any mixing of its elements on one kind of site, as in a solid solution, would usually lower the conductivity, and greatly if their masses differ widely.", "The conductivity is a mean over directions, for the perfect lattice as it is at 0 K, whether or not that survives to this temperature.", "The force constants were fitted to the forces in 128 randomly displaced supercells, with Born charges found by perturbation theory with r²SCAN.", "The strongest bonds set the cubic forces' share, which says little of a loosely held atom.", "The carriers' medians are weighted by the heat that each mode carries, and that of the free path needn't be the product of the other two. These medians follow whichever modes still carry the heat, so more scattering can raise them.", "Branches are counted from the lowest at each wavevector.", "The phonons' mesh has 729 wavevectors, and a listed mode's share of the heat is that of all its equivalent wavevectors together. The modes nearest Γ also stand for the longer waves that the mesh misses, so their shares, and those of the lowest frequencies, depend on the mesh. The four-phonon rates are sampled at random, so the lifetime and share of a mode that is scattered mostly that way can be far off.", "Tunnelling between branches is in the conductivity, and is left out of the shares of the heat and of the medians.", "An element's sites are numbered in the order in which the structure lists them.", "Wavevectors q are in the reciprocal axes of the conventional cell.", "The remaining notes are on the crystal's structure and ground state.", "The gap in r²SCAN+rVV10 is typically 20 to 30% too narrow, by our tests."], "values": {"conductivity_W_per_m_K": 2.0, "conductivity_by_axis_W_per_m_K": {"a": 2.0, "b": 2.0, "c": 2.0}, "isotopically_pure_conductivity_W_per_m_K": 2.0, "conductivity_in_100_nm_grains_W_per_m_K": 1.3, "conductivity_by_axis_within_one_100_nm_grain_W_per_m_K": {"a": 1.3, "b": 1.3, "c": 1.3}, "frequency_below_which_heat_is_carried_in_100_nm_grains_cm-1": {"50%": 37, "90%": 69}, "percent_of_heat_by_the_lowest_three_branches_in_100_nm_grains": 78, "lattice_thermal_diffusivity_mm2_per_s": 1.2, "isochoric_heat_capacity_MJ_per_m3_K": 1.62, "heat_carriers": {"median_free_path_nm": 50, "median_speed_km_per_s": 1.8, "median_lifetime_ps": 27, "percent_of_heat_capacity_that_carries_half_the_heat": 0.62}, "frequency_below_which_heat_is_carried_cm-1": {"50%": 30, "90%": 58}, "percent_of_heat_by_frequency_cm-1": {"0 to 20": 22, "20 to 30": 32, "30 to 40": 17, "40 to 50": 14, "50 to 60": 5, "60 to 70": 3, "70 to 80": 2, "over 80": 4}, "percent_of_heat_by_branch": {"1": 30, "2": 32, "3": 24, "4": 4, "5": 2, "6": 2, "7 to 33": 7}, "modes_that_carry_the_most_heat": [{"branch": 3, "at": "q = (1/9, 0, 0)", "equivalent_wavevectors": 6, "frequency_cm-1": 23, "speed_km_per_s": 3.6, "lifetime_ps": 43, "percent_of_heat": 6.6}, {"branch": 1, "at": "q = (1/9, 0, 0)", "equivalent_wavevectors": 6, "frequency_cm-1": 12, "speed_km_per_s": 1.9, "lifetime_ps": 100, "percent_of_heat": 4.7}, {"branch": 2, "at": "q = (1/9, 0, 0)", "equivalent_wavevectors": 6, "frequency_cm-1": 13, "speed_km_per_s": 2.0, "lifetime_ps": 82, "percent_of_heat": 3.9}, {"branch": 3, "at": "q = (1/9, 0, 1/3)", "equivalent_wavevectors": 6, "frequency_cm-1": 30, "speed_km_per_s": 3.4, "lifetime_ps": 32, "percent_of_heat": 3.8}, {"branch": 3, "at": "q = (0, 1/9, 1/3)", "equivalent_wavevectors": 6, "frequency_cm-1": 30, "speed_km_per_s": 3.4, "lifetime_ps": 29, "percent_of_heat": 3.4}, {"branch": 1, "at": "q = (0, 1/9, 1/3)", "equivalent_wavevectors": 6, "frequency_cm-1": 16, "speed_km_per_s": 1.9, "lifetime_ps": 64, "percent_of_heat": 2.4}, {"branch": 1, "at": "q = (1/9, 0, 1/3)", "equivalent_wavevectors": 6, "frequency_cm-1": 16, "speed_km_per_s": 1.9, "lifetime_ps": 62, "percent_of_heat": 2.3}, {"branch": 3, "at": "q = (0, 0, 1/3)", "equivalent_wavevectors": 2, "frequency_cm-1": 24, "speed_km_per_s": 4.1, "lifetime_ps": 34, "percent_of_heat": 2.3}], "heat_capacity_weighted_anharmonic_linewidth_percent_of_frequency": 3.4, "that_linewidth_without_four_phonon_scattering_percent": 2.1, "cubic_forces_at_classical_thermal_displacements_percent_of_harmonic": 29, "four_phonon_percent_of_heat_carrying_phonons_scattering": 17, "tunnelling_percent_of_conductivity": 7}, "structure": {"cell": {"a": 6.956, "c": 19.848}, "sites": [["Zn", "9b", 0.0016, 0.3139, 0], ["In", "3a", 0, 0, 0.1632], ["In", "3a", 0, 0, 0.4964], ["Se", "3a", 0, 0, 0.2957], ["Se", "3a", 0, 0, 0.6279], ["Se", "3a", 0, 0, 0.9503], ["Se", "9b", 0.0363, 0.3699, 0.456]], "relaxed_in": "r²SCAN+rVV10", "starting_structure": "a calculated one, made by putting other elements into a structure from the Materials Project or the Crystallography Open Database and relaxing it with the learned potential PET-OMat"}, "ground_state": {"method": "r²SCAN+rVV10", "program": "dft", "energy_above_hull_meV_per_atom": 19, "magnetic_order": "none"}, "notes_on_the_results": {"notes": ["The conductivity would be 21% higher without four-phonon scattering, and 1% lower in the relaxation-time approximation.", "Our own correction for the longest sound waves, which phono3py's mesh samples poorly, gives 15% of the conductivity.", "The grains' walls are taken to scatter every phonon. The conductivity in grains includes 0.15 W/(m K) of tunnelling, which was calculated again with the walls' scattering added to the modes' widths. The values by axis within one grain include tunnelling.", "Tunnelling isn't calculated again for the mean values without four-phonon scattering and with one isotope of each element, but is held at 0.15 W/(m K).", "By the fitted force constants, the lowest optical mode at Γ is 46 cm⁻¹, moving the atoms mostly perpendicular to c, with 47% of its kinetic energy on Se (23% on Se4 and 13% on Se3), 26% on In (14% on In1 and 12% on In2) and 26% on Zn; and the lowest mode of the waves that double the cell, at q = (0, 0, 3/2), is 34 cm⁻¹, moving the atoms mostly perpendicular to c, with 52% of its kinetic energy on Se (28% on Se4 and 11% on Se3), 25% on In (13% on In2 and 12% on In1) and 23% on Zn. Under 40 cm⁻¹ the fit can be off by tens of cm⁻¹, and can hide a weak instability. A mode can be low because its atoms are heavy, so these shares needn't show which atom is held most loosely.", "A separate calculation of its harmonic spectrum, by frozen waves, found no imaginary mode at its own wavevectors."]}, "run_times": {"this_property": ["Drawing of randomly displaced supercells: 2 s on 4 vCPUs (AMD EPYC).", "r²SCAN+rVV10 single point, 132 runs: from 10 s (33 atoms, 9 k-points) to 35 s (55 atoms, 9 k-points) on 16 vCPUs, summing to 38 min.", "r²SCAN DFPT permittivity and Born charges with their ground state (11 atoms, 98 k-points, further k-points of its own for the field's response): 61 s on 16 vCPUs (AMD EPYC).", "phono3py and FourPhonon, phonon Boltzmann transport with three-phonon scattering and randomly sampled four-phonon processes, after a fit of force constants to given forces (11 atoms, 729 three-phonon q-points): 3.9 min on 16 vCPUs (AMD EPYC).", "Together these used 12 vCPU-hours."]}}